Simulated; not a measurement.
{"title": "Next cycle's ligand exchange, on α-cristobalite SiO₂(101) with 4.9 single silanols per nm²: first InMe₃ binds at O–H and loses Me as CH₄; then H₂O replaces the grafted group's Me with OH, releasing CH₄ (twice); and in this step LaCp₃ binds at the grafted group's O–H and loses Cp as CpH", "sort": "next cycle's ligand exchange", "process": "Steps of this sort occur in a precursor's half-cycle of atomic layer deposition. These molecules and this surface are one of many combinations that were calculated for comparison, and need not be a working process.", "equation": "In–O–H* + LaCp₃ → In–O–La(C₅H₅)₂* + CpH", "notation": "A star marks what is bound to the surface. The atoms before a grafted atom count the surface's hydrogens that its ligands have taken, and it may be bonded to more. Me is methyl and Cp is cyclopentadienyl.", "surface": "α-cristobalite SiO₂(101) with 4.9 single silanols per nm², carrying the product of O–H* + InMe₃ → O–InMe₂* + CH₄, and then of O–InMe₂* + H₂O → O–InMe(OH)* + CH₄, and then of O–InMe(OH)* + H₂O → O–In(OH)₂* + CH₄. Its In atom is bonded to one O and one OH of the face's own", "molecules": ["InMe₃, trimethylindium (TMIn)", "H₂O, water", "LaCp₃, tris(cyclopentadienyl)lanthanum", "CpH, cyclopentadiene"], "series": [{"series": "on α-cristobalite SiO₂(101) with 4.9 single silanols per nm², at a grafted M–OH: LaCp₃ binds at O–H and loses Cp as CpH", "what_changes": "the hydroxide or amide that is grafted beneath", "here": "In(OH)₂"}], "method": {"slab": "The slab was cut from the bulk crystal, with two sheets of tetrahedra. Its lowest layers are held at the bulk's places, and their cut bonds are capped with H. Its top was annealed with the learned potential PET-MAD-S 1.6, and r²SCAN+rVV10 then chose among several forms. The cell has r²SCAN+rVV10's own lattice constants. For this record DFT relaxed all but the 40 held atoms of the slab's 116 (InSi₃₂H₁₇O₆₆), in a periodic cell of 12.86 by 12.86 Å at 99° (1.63 nm²) that is 27.5 Å high. Any DFT that went into making the slab beforehand, as for its lattice constants, was done in our DFT code, another plane-wave PAW code.", "dft": "Plane-wave PAW DFT in VASP 6.6.1, with a cutoff of 500 eV, the Γ point alone, Gaussian smearing of 0.01 eV and a dipole correction. Each gas is one molecule in a box, at the same cutoff. The PAW datasets are VASP's C_GW_new, H_GW, In_d, La_GW, O_GW_new and Si, whose projectors are applied in real space on slabs. Structures were converged on r²SCAN+rVV10's own forces, to 0.03 eV/Å unless a doubt says otherwise, by our optimiser, in which a learned potential only chooses the next point. Each energy is then a single point from a fresh start, with its total moment held at a whole number. Where a closed shell on a slab had orbitals that polarise easily, or a narrow gap, a start with opposed moments was tried too, and a triplet if that won, if the gap was narrow or, in r²SCAN+rVV10, if one atom had filled and empty levels close together. A molecule with a small gap was tried at other total moments. Other methods began from r²SCAN+rVV10's moments, and on a slab kept an open shell's total. The lowest state is given, and that search can miss a lower one. The values in HSE06-D3(BJ), rev-vdW-DF2 and RPBE are such single points on r²SCAN+rVV10's structures, and not those methods' own minima or saddles. RPBE has no dispersion term, so can put a state that dispersion binds, as it does a large adsorbed molecule, far too high. Short launches in RPBE start each run, seed its spins, and print the charges of r²SCAN+rVV10's orbitals, which they then hold still. Their energies and forces, of which VASP can warn, aren't used.", "search": "Paths were searched with the potential PET-MAD (PET-MAD-S 1.6, learned from r²SCAN without spin), with D3(BJ) added. From 4 choices of reacting atoms it relaxed 336 poses with the bonds half made, tried to climb from 48 of them to saddles, and drove the bonds from 30 other starts, and found 74 paths, repeats included. A second learned potential made 180 further searches for saddles and relaxed 200 poses of the adsorbed gas. 11 of the lowest paths were then tried in DFT. The record gives one that runs downhill from the gas if there is one, and otherwise the lowest, preferring those without side reactions. Each saddle has a negative curvature in DFT, and was followed down on both sides. A lower path, or another reaction altogether, may exist. Any barrier between the gas and the path's start wasn't searched for in DFT.", "zero_point_terms": "They are harmonic, from the vibrations of 16 atoms at and around the reacting bonds, with all the others held. Each is for r²SCAN+rVV10's own states, and needn't suit a method whose value is between others. None is given for a value whose free molecule isn't wholly among those atoms. DFT's are from central differences of 0.03 Å, which soften the turning of an X–H, so that a free H₂'s or HF's reads up to about 200i cm⁻¹. "}, "known_errors": ["This sort of step missed our check against measurements. Against 4 measured apparent activation energies, of silanes with silica's OH and of water with Al–CH₃, with zero-point terms added, r²SCAN+rVV10 was off by 0.27 eV on average (31% of their mean size), and too low in 2. On the same structures the error was 0.26 eV (30%) in HSE06-D3(BJ), 0.28 eV (33%) in rev-vdW-DF2, 0.48 eV (56%) in RPBE. Of 5 differences over 0.3 eV between those cases, r²SCAN+rVV10 had the right sign in 3, and was off by 0.45 eV (55%) on average. One reference was measured in supercritical CO₂, and one is our slope through two measured rates. No barrier of a metal precursor, or on a nitride, was checked. As a rough test of energies, one molecule's ligand exchanges in r²SCAN+rVV10 released this share of a whole cycle's measured heat, which includes the film's condensation: 72% for Al₂O₃. These checks, and any counts of repeated searches, are from calculations in our DFT code, another code. On our DFT code's structures for 81 cases, VASP's barriers and energies differed from that code's by a mean 0.016 eV in r²SCAN+rVV10 (1.4% of their mean size), by 0.009 eV or less in HSE06-D3(BJ) and RPBE (under 1%), and by 0.031 eV in rev-vdW-DF2 (3%). In the 38 quickest of 64 cases that were repeated whole, r²SCAN+rVV10's values differed by a median 0.013 eV (1%). But three of those searches ended with another path or site, and had values up to fourfold, or 1.5 eV, apart.", "In 97 random steps of this kind, searched with one potential, a second search with twice the tries found a path more than 0.1 eV lower, or one with no barrier, in 16, where barriers averaged 0.9 eV. Three slower ones hadn't ended, and neither search can find a mechanism that wasn't among its routes.", "In our DFT code, a finer k-mesh moved barriers and reaction energies by under 0.01 eV on average (under 1%), and by 0.17 eV at most.", "Energies are electronic ones, extrapolated to no smearing, with no zero-point, thermal or entropy terms and no spin–orbit coupling. They hold for this slab and coverage, and the slab's size wasn't varied for this case."], "doubts": ["Some of these results are doubtful; see the notes after them."], "reacting_bonds": {"site_and_mechanism": "at an OH bonded to one In, with that group's own hydrogen", "bonds_to_form": ["H113–C118", "La117–O111"], "bonds_to_break": ["O111–H113"], "bonds_free_to_break_or_stay": ["La117–C118", "La117–C119", "La117–C120", "La117–C121", "La117–C122"]}, "outcome": "One saddle was found on the path.", "values": [{"quantity": "barrier", "definition": "The energy of the saddle less that of the adsorbed complex. The path itself starts 0.82 eV above the latter, and no barrier between those two was calculated.", "eV": null, "withheld_because": ["In the adsorbed complex, La117–C118, La117–C119, La117–C121 and La117–C122 parted, so that isn't a state of the whole gas."]}, {"quantity": "saddle's energy from the gas", "definition": "The energy of the saddle less that of the reactants apart. It's negative where the saddle lies below the gas's level.", "eV": {"r²SCAN+rVV10": -0.8, "HSE06-D3(BJ)": -0.71, "rev-vdW-DF2": -0.7, "RPBE": 1.03}, "agreement": "The slab's 3 methods with dispersion agree on the sign, and span 0.10 eV, or 13% of r²SCAN+rVV10's value. RPBE, without dispersion, has the opposite sign to r²SCAN+rVV10."}, {"quantity": "reverse barrier", "definition": "The energy of the saddle less that of the path's end.", "eV": {"r²SCAN+rVV10": 0.56, "HSE06-D3(BJ)": 0.72, "rev-vdW-DF2": 0.58, "RPBE": 0.92}, "agreement": "The slab's 3 methods with dispersion span 0.16 eV, or 29% of r²SCAN+rVV10's value.", "zero_point_term_to_add_eV": {"r²SCAN+rVV10": -0.12}}, {"quantity": "adsorption energy", "definition": "The energy of the adsorbed complex less that of the reactants apart. In that state a ligand has largely left its centre, so the gas isn't merely adsorbed. Only places near the reacting sites were searched.", "eV": null, "withheld_because": ["In the adsorbed complex, La117–C118, La117–C119, La117–C121 and La117–C122 parted, so that isn't a state of the whole gas."]}, {"quantity": "reaction energy", "definition": "The energy of the products apart less that of the reactants apart. It's negative where the step releases energy. The surface after was relaxed from this path's end, and may not be in its lowest form.", "eV": {"r²SCAN+rVV10": -0.85, "HSE06-D3(BJ)": -0.92, "rev-vdW-DF2": -0.8, "RPBE": -0.24}, "agreement": "The slab's 3 methods with dispersion agree on the sign, and span 0.12 eV, or 14% of r²SCAN+rVV10's value. RPBE, without dispersion, has the same sign as r²SCAN+rVV10."}, {"quantity": "reaction energy to the lowest product found", "definition": "The same equation's energy, to the lowest product of a separate search over sites and conformers, which a learned potential proposed and DFT relaxed. No path to that product was calculated. This case's series take this value. Its route or site, before it relaxed: at an OH on In, with the proton of a neighbour, an OH bonded to one In and one Si, with the protons on and beside the graft free to move. In it O97 is bonded to H101, Si73 and La117; H101 is bonded to O97; O104 is bonded to Si81, In110 and La117; O105 is bonded to H112 and Si82; O111 is bonded to H113 and In110; H112 is bonded to O105; H113 is bonded to O111; O114 is bonded to H116, In110 and La117; H116 is bonded to O114.", "eV": {"r²SCAN+rVV10": -1.91, "HSE06-D3(BJ)": -1.95, "rev-vdW-DF2": -1.79, "RPBE": -0.87}, "agreement": "The slab's 3 methods with dispersion agree on the sign, and span 0.16 eV, or 8% of r²SCAN+rVV10's value. RPBE, without dispersion, has the same sign as r²SCAN+rVV10."}, {"quantity": "reaction energy before anything leaves", "definition": "The energy of the path's end less that of the reactants apart.", "eV": {"r²SCAN+rVV10": -1.36, "HSE06-D3(BJ)": -1.43, "rev-vdW-DF2": -1.27, "RPBE": 0.11}, "agreement": "The slab's 3 methods with dispersion agree on the sign, and span 0.16 eV, or 12% of r²SCAN+rVV10's value. RPBE, without dispersion, has the opposite sign to r²SCAN+rVV10."}, {"quantity": "desorption energy of what leaves", "definition": "The energy of the products apart less that of the path's end. It includes the surface's relaxation afterwards, and no barrier to it was searched for.", "eV": {"r²SCAN+rVV10": 0.51, "HSE06-D3(BJ)": 0.51, "rev-vdW-DF2": 0.47, "RPBE": -0.35}, "agreement": "The slab's 3 methods with dispersion agree on the sign, and span 0.04 eV, or 8% of r²SCAN+rVV10's value. RPBE, without dispersion, has the opposite sign to r²SCAN+rVV10.", "zero_point_term_to_add_eV": {"r²SCAN+rVV10": -0.03}}], "rate_constants": {"about": "log₁₀ of rates in s⁻¹ over one saddle at one site, by harmonic transition-state theory. Each takes its method's energies, and r²SCAN+rVV10's quantum vibrations of the atoms that the zero-point terms cover, with those under 50 cm⁻¹ raised to that. The spread is that of the methods with dispersion. It isn't the whole error, since tunnelling, other paths, anharmonic motion and the other atoms' entropy are left out. None is given where a barrier is too low for the theory, or from a molecule that the method binds by under 3kT. They haven't been checked against measurements, and aren't rates of growth or etching.", "tables": [{"of": "Backwards from the path's end over the saddle. The molecule can desorb instead, so this doesn't rank gases by how readily they react.", "rates": [{"celsius": 100, "log10_per_second": {"r²SCAN+rVV10": 6.0, "HSE06-D3(BJ)": 4.0, "rev-vdW-DF2": 5.9, "RPBE": null}, "spread_in_decades": 2.0}, {"celsius": 200, "log10_per_second": {"r²SCAN+rVV10": 7.3, "HSE06-D3(BJ)": 5.7, "rev-vdW-DF2": 7.2, "RPBE": null}, "spread_in_decades": 1.6}, {"celsius": 300, "log10_per_second": {"r²SCAN+rVV10": 8.1, "HSE06-D3(BJ)": 6.8, "rev-vdW-DF2": 8.0, "RPBE": null}, "spread_in_decades": 1.3}, {"celsius": 400, "log10_per_second": {"r²SCAN+rVV10": 8.7, "HSE06-D3(BJ)": 7.6, "rev-vdW-DF2": 8.6, "RPBE": null}, "spread_in_decades": 1.1}]}]}, "notes": ["In the search for the lowest product the protons around the graft could move. So its bridging O usually keeps an H, with a neighbouring group having lost one instead, and the graft can gain a further bond to the surface. The equation shows neither.", "HSE06-D3(BJ)'s exact exchange is on VASP's coarser grid (PRECFOCK = Fast). "], "states": {"about": "All of these are r²SCAN+rVV10's, unless a key names another method. An atom's number is its place in the cell, and a bonded neighbour is any atom within about 1.3 times the sum of the covalent radii, which at a saddle can be a mere contact. Energies count from the surface before the step, with any arriving gas far away. An imaginary wavenumber is from DFT's curvature along a direction that the optimiser's model gave, so its size is roughly a lower limit. Stiff vibrations are the harmonic ones above 1300 cm⁻¹, of the atoms around the reacting bonds alone. A slab's gap and edges are those of the whole thin slab at its k-points, surface states and underside included, so they aren't the material's own. Where a molecule has no bound empty level, its LUMO is a state of its box. The dipole is the whole cell's, and is positive where its positive end is on top. Bader's charges are from VASP's smooth valence density, in basins that critic2 found, and in tests lay up to 0.23 e from those of our DFT code (about 6% of Si's, and 10% of H's). Bader's charges are left out where their basins were doubtful, and on a slab with covalent bonds between like atoms, where their signs can mislead. Hirshfeld's are on another scale, and are usually several times smaller. ", "in_order": [{"state": "the surface before the step", "is": "a minimum", "lengths_Å": {"O111–H113": 0.96}, "stiff_vibrations_per_cm": [3334, 3817], "bonded_neighbours_Å": {"O111": "H113 0.96, In110 2.00", "H113": "O111 0.96"}, "bader_charges_e": {"O111": -1.26, "H113": 0.64}, "hirshfeld_charges_e": {"O111": -0.33, "H113": 0.15}, "gap_eV": {"r²SCAN+rVV10": 5.02, "HSE06-D3(BJ)": 6.17}, "band_edges_from_the_vacuum_eV": {"r²SCAN+rVV10": {"highest_filled": -7.62, "lowest_empty": -2.6}, "HSE06-D3(BJ)": {"highest_filled": -8.52, "lowest_empty": -2.35}}, "dipole_e_Å": 0.24}, {"state": "the arriving gas", "is": "a molecule of LaC₁₅H₁₅", "lengths_Å": {"La117–C118": 2.85, "La117–C119": 2.83, "La117–C120": 2.82, "La117–C121": 2.82, "La117–C122": 2.83}, "bonded_neighbours_Å": {"La117": "15 C at 2.81 to 2.85", "C118": "H123 1.08, C119 1.41, C122 1.41, La117 2.85", "C119": "H124 1.08, C118 1.41, C120 1.42, La117 2.83", "C120": "H125 1.08, C121 1.41, C119 1.42, La117 2.82", "C121": "H126 1.08, C120 1.41, C122 1.42, La117 2.82", "C122": "H127 1.08, C118 1.41, C121 1.42, La117 2.83"}, "homo_lumo_gap_eV": {"r²SCAN+rVV10": 3.19, "HSE06-D3(BJ)": 3.77}}, {"state": "the adsorbed complex", "is": "a minimum off the path, which may lie at another site", "lengths_Å": {"La117–C118": 4.51, "La117–C119": 3.7, "La117–C120": 3.02, "La117–C121": 3.59, "La117–C122": 4.45, "La117–O114": 2.46, "C118–In110": 2.22}, "bonded_neighbours_Å": {"In110": "O98 2.03, O111 2.04, O114 2.13, C118 2.22", "O114": "H116 0.98, In110 2.13, La117 2.46", "La117": "O114 2.46, O97 2.67, 11 C at 2.79 to 3.02", "C118": "H123 1.09, C119 1.45, C122 1.45, In110 2.22", "C119": "H124 1.08, C120 1.38, C118 1.45", "C120": "H125 1.09, C119 1.38, C121 1.43, La117 3.02", "C121": "H126 1.08, C122 1.38, C120 1.43", "C122": "H127 1.08, C121 1.38, C118 1.45"}, "gap_eV": {"r²SCAN+rVV10": 3.65, "HSE06-D3(BJ)": 4.37}, "dipole_e_Å": 0.2, "other_bonds_since_the_reactants": "O97–La117, In110–C118 and O114–La117 formed, and O104–In110 parted"}, {"state": "the path's start", "is": "a minimum", "energy_eV": -1.23, "lengths_Å": {"H113–C118": 2.15, "La117–O111": 3.6, "O111–H113": 0.97, "La117–C118": 2.94, "La117–C119": 2.87, "La117–C120": 2.83, "La117–C121": 2.88, "La117–C122": 2.94}, "other_bonds_since_the_reactants": "O105–La117 formed"}, {"state": "the saddle", "is": "a saddle", "energy_eV": -0.8, "lengths_Å": {"H113–C118": 1.38, "La117–O111": 3.35, "O111–H113": 1.23, "La117–C118": 3.21, "La117–C119": 3.06, "La117–C120": 2.93, "La117–C121": 3.03, "La117–C122": 3.21}, "angles_deg": {"O111–H113–C118": 173, "La117–C118–H113": 66, "H113–O111–La117": 60, "C118–La117–O111": 47, "C119–La117–O111": 67, "C120–La117–O111": 90, "C121–La117–O111": 86, "C122–La117–O111": 62}, "imaginary_wavenumber_per_cm": 919, "bonded_neighbours_Å": {"O111": "H112 1.00, H113 1.23, In110 2.04", "H113": "O111 1.23, C118 1.38", "La117": "O105 2.43, 14 C at 2.81 to 3.21", "C118": "H123 1.09, H113 1.38, C119 1.45, C122 1.45, La117 3.21", "C119": "H124 1.08, C120 1.38, C118 1.45, La117 3.06", "C120": "H125 1.08, C119 1.38, C121 1.44, La117 2.93", "C121": "H126 1.08, C122 1.38, C120 1.44, La117 3.03", "C122": "H127 1.08, C121 1.38, C118 1.45"}, "gap_eV": {"r²SCAN+rVV10": 2.53, "HSE06-D3(BJ)": 3.23}, "dipole_e_Å": 0.1, "other_bonds_since_the_reactants": "O105–La117 and O111–H112 formed, and O105–H112 parted"}, {"state": "the path's end", "is": "a minimum", "energy_eV": -1.36, "lengths_Å": {"H113–C118": 1.09, "La117–O111": 2.54, "O111–H113": 2.52, "La117–C118": 4.23, "La117–C119": 3.53, "La117–C120": 3.08, "La117–C121": 3.51, "La117–C122": 4.13}, "bonded_neighbours_Å": {"O111": "H112 0.98, In110 2.02, La117 2.54", "H113": "C118 1.09", "La117": "O105 2.37, O111 2.54, H112 2.54, 11 C at 2.80 to 3.08", "C118": "H113 1.09, H123 1.10, C122 1.49, C119 1.49", "C119": "H124 1.08, C120 1.35, C118 1.49", "C120": "H125 1.09, C119 1.35, C121 1.47, La117 3.08", "C121": "H126 1.08, C122 1.35, C120 1.47", "C122": "H127 1.08, C121 1.35, C118 1.49"}, "gap_eV": {"r²SCAN+rVV10": 3.15, "HSE06-D3(BJ)": 3.87}, "dipole_e_Å": 0.18, "other_bonds_since_the_reactants": "O105–La117 and O111–H112 formed, and O105–H112 parted"}, {"state": "the surface after the step", "is": "a minimum", "lengths_Å": {"La117–O111": 2.47}, "stiff_vibrations_per_cm": [3733], "bonded_neighbours_Å": {"O111": "H112 0.97, In110 2.06, La117 2.47", "La117": "O105 2.28, O111 2.47, 10 C at 2.78 to 2.90"}, "gap_eV": {"r²SCAN+rVV10": 3.37, "HSE06-D3(BJ)": 4.09}, "band_edges_from_the_vacuum_eV": {"r²SCAN+rVV10": {"highest_filled": -5.86, "lowest_empty": -2.49}, "HSE06-D3(BJ)": {"highest_filled": -6.28, "lowest_empty": -2.19}}, "dipole_e_Å": 0.09, "other_bonds_since_the_reactants": "O105–La117 and O111–H112 formed, and O105–H112 parted"}, {"state": "the leaving gas", "is": "a molecule of C₅H₆", "lengths_Å": {"H113–C118": 1.1}, "bonded_neighbours_Å": {"H113": "C118 1.10", "C118": "H113 1.10, H123 1.10, C119 1.50, C122 1.50", "C119": "H124 1.08, C120 1.35, C118 1.50", "C120": "H125 1.08, C119 1.35, C121 1.46", "C121": "H126 1.08, C122 1.35, C120 1.46", "C122": "H127 1.08, C121 1.35, C118 1.50"}, "hirshfeld_charges_e": {"H113": 0.06, "C118": -0.07, "C119": -0.05, "C120": -0.06, "C121": -0.06, "C122": -0.05}, "homo_lumo_gap_eV": {"r²SCAN+rVV10": 4.14, "HSE06-D3(BJ)": 4.99}}]}, "structures": {"about": "Positions in Å of the reacting groups and the atoms that hold them, with the vacuum along +z. The slab is periodic in its plane, so two bonded atoms may be printed a cell apart. The minima and saddles are r²SCAN+rVV10's.", "the path's start": "O105 1.30 14.98 14.45; In110 2.78 11.12 15.14; O111 2.44 13.05 15.63; H112 1.73 14.12 14.79; H113 2.93 13.43 16.36; La117 1.54 16.31 16.83; C118 3.62 14.61 18.02; C119 3.29 15.57 18.99; C120 3.74 16.83 18.55; C121 4.36 16.65 17.29; C122 4.29 15.28 16.96; H123 3.49 13.55 18.14; H124 2.79 15.37 19.93; H125 3.66 17.76 19.09; H126 4.83 17.42 16.68; H127 4.71 14.83 16.07; C128 0.89 19.11 17.10; C129 2.26 19.10 16.74; C130 2.35 18.62 15.41; C131 1.04 18.38 14.94; C132 0.13 18.69 15.97; H133 0.49 19.43 18.05; H134 3.08 19.39 17.37; H135 3.27 18.43 14.87; H136 0.77 18.03 13.95; H137 -0.94 18.61 15.92; C138 -1.17 15.53 16.84; C139 -0.46 14.31 16.99; C140 0.13 14.31 18.27; C141 -0.20 15.53 18.90; C142 -1.02 16.28 18.02; H143 -1.73 15.83 15.96; H144 -0.36 13.53 16.25; H145 0.74 13.52 18.69; H146 0.09 15.83 19.90; H147 -1.45 17.25 18.22", "the saddle": "O105 1.24 14.88 14.42; In110 2.80 11.00 15.01; O111 2.51 12.90 15.72; H112 1.98 13.46 15.08; H113 3.33 13.63 16.26; La117 1.65 16.03 16.52; C118 4.36 14.35 16.83; C119 4.06 15.00 18.09; C120 4.19 16.36 17.93; C121 4.62 16.63 16.59; C122 4.75 15.42 15.93; H123 4.92 13.41 16.83; H124 3.79 14.48 19.01; H125 4.02 17.11 18.70; H126 4.83 17.60 16.17; H127 5.06 15.29 14.90; C128 0.90 18.71 17.26; C129 2.23 18.83 16.82; C130 2.26 18.58 15.43; C131 0.93 18.31 15.01; C132 0.09 18.39 16.15; H133 0.56 18.85 18.28; H134 3.09 19.09 17.43; H135 3.14 18.55 14.81; H136 0.62 18.08 14.01; H137 -0.98 18.25 16.15; C138 -0.94 15.13 17.22; C139 -0.17 13.94 17.18; C140 0.74 13.99 18.25; C141 0.53 15.19 18.96; C142 -0.52 15.89 18.33; H143 -1.75 15.38 16.54; H144 -0.25 13.15 16.45; H145 1.48 13.23 18.49; H146 1.06 15.51 19.85; H147 -0.93 16.84 18.64", "the path's end": "O105 0.96 14.90 14.27; In110 2.82 11.54 15.24; O111 2.92 13.56 15.38; H112 2.31 13.83 14.64; H113 5.22 13.07 16.27; La117 1.73 15.55 16.42; C118 5.59 13.90 16.87; C119 4.67 14.34 17.96; C120 4.46 15.67 17.84; C121 5.17 16.17 16.66; C122 5.82 15.14 16.07; H123 6.54 13.54 17.30; H124 4.30 13.69 18.74; H125 3.91 16.29 18.54; H126 5.19 17.20 16.32; H127 6.43 15.18 15.18; C128 1.20 18.21 17.45; C129 2.53 18.29 16.98; C130 2.49 18.19 15.57; C131 1.14 18.07 15.17; C132 0.34 18.07 16.34; H133 0.89 18.27 18.49; H134 3.41 18.44 17.59; H135 3.36 18.17 14.91; H136 0.77 17.99 14.16; H137 -0.74 18.00 16.36; C138 -0.75 14.55 17.25; C139 0.02 13.38 17.07; C140 1.01 13.36 18.08; C141 0.84 14.51 18.88; C142 -0.25 15.25 18.37; H143 -1.60 14.85 16.64; H144 -0.12 12.65 16.29; H145 1.75 12.59 18.23; H146 1.43 14.77 19.76; H147 -0.64 16.17 18.78"}, "notes_on_the_results": {"doubts": ["The path's start lies 0.82 eV above the adsorbed complex. No path up to it was converged, so a higher saddle may lie there. Or a much easier way may start from that complex.", "By the path's end, O105–H112 parted too. The equation doesn't show that, and the energies include it.", "The prepared hydroxide is metastable. "]}, "run_times": ["search for the lowest product with the learned potential PET-MAD and D3(BJ), 4 runs (121 to 147 atoms): 471 to 959 s each on 16 vCPUs (AMD EPYC, Intel Xeon).", "first guesses at the step's saddles with the learned potential PET-MAD and D3(BJ), 5 runs (121 to 147 atoms): 348 to 639 s each on 16 vCPUs (AMD EPYC, Intel Xeon).", "relaxations with a learned potential, and not DFT, 6 runs (116 to 147 atoms): 27 to 96 s each on one shared H100.", "checks of the proposed structures with the learned potential PET-MAD and D3(BJ), 6 runs (121 to 147 atoms): 50 to 3,318 s each on 8 vCPUs (AMD EPYC, Intel Xeon).", "search for the step's paths with the learned potential PET-MAD and D3(BJ), 2 runs (147 atoms): 4,243 to 5,425 s each on 16 vCPUs (AMD EPYC).", "searches for saddles and their ends with a learned potential, and not DFT, 6 runs (147 atoms): 20 to 271 s each on one shared H100.", "relaxations with the learned potential PET-MAD and D3(BJ) (136 atoms): 598 s on 16 vCPUs (AMD EPYC).", "single points of a molecule or a capped cluster in HSE06-D3(BJ), ωB97M-V, r²SCAN+rVV10, in a triple-zeta basis, in PySCF (31 atoms): 423 s on 16 vCPUs (AMD EPYC).", "single points of a molecule or a capped cluster in HSE06-D3(BJ), ωB97M-V, r²SCAN+rVV10, in a triple-zeta basis, in PySCF (11 atoms): 50 s on 8 vCPUs (AMD EPYC)."]}